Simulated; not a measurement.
{"material": "amorphous Nd₀.₇Ta₀.₃O₁.₈ on GaN", "family": "amorphous insulators on GaN and silicon carbide", "design": {"channel": "GaN", "host": "Nd", "guest": "Ta", "share": 0.3, "nitrogen": 0}, "what": "one periodic stack of amorphous Nd₀.₇Ta₀.₃O₁.₈ and GaN(0001), with two interfaces", "formula": "Ga120Nd25Ta11H18N120O74", "method": "Quenched from the melt with the learned potential PET-MAD, and partly relaxed in r²SCAN (our DFT code) with the channel's inner planes held. The barriers use this stack's line-up, HSE06 edges for the channel, and dielectric-dependent PBE0 edges for the vibrating glass. The channel is two mirrored halves, whose backs are capped with hydrogen and face each other across a gap.", "check_against_measurements": {"summary": "Barriers for holes were compared with 18 photoemission values from three groups, mostly of simple oxides on GaN. A change of insulator within one group's values was 0.63 eV off, against 1.03 eV for predicting no change, but among the metal oxides alone it was hardly better than predicting no change. Barriers for electrons failed the same check (1.6 eV off, no better than no change), and oxynitrides, the interface's own dipole and the other properties are unchecked.", "properties": {"barrier for holes": {"bar": "missed, with an error in a change of 0.63 eV, where 0.5 was allowed and predicting no change gives 1.03", "least_change_taken_as_resolved": "0.65 eV"}}, "failed": {"barrier for electrons": "an error in a change of 1.63 eV, against a bar of 0.50 and 1.60 for predicting no change"}}, "caveats": ["The learned potential treated Nd as La. DFT has Nd with its 4f shell in the core, so the edges leave out any 4f levels.", "The hybrid's gaps of these glasses can miss those of real films by about 2 eV either way. Silica's is 9.9 eV against a measured 8.9 (Afanas'ev and Stesmans, 2000), and MgO's barriers on GaN are 2.3 eV for holes and 0.1 for electrons, against a measured 1.2 and 2.8 (Supardan and colleagues, 2019)."], "caution": "Some of these results are doubtful; see the notes after them.", "quench_ps": 13.8, "barriers_ev": {"electrons": 1.751, "holes": 0.631}, "r2scan_gap_at_one_k_point_ev": 2.365, "largest_force_left_ev_angstrom": 0.049, "structure_from_learned_potential": {"lattice_angstrom": [[9.567, 5.524, 0.0], [-9.567, 5.524, 0.0], [0.0, 0.0, 46.161]], "sites_fractional": [["Ga", 0.0027, 0.4986, 0.608], ["Ga", 0.174, 0.8347, 0.6082], ["Ga", 0.0015, 0.9945, 0.6055], ["Ga", 0.1695, 0.327, 0.6091], ["Ga", 0.3324, 0.6569, 0.611], ["Ga", 0.3427, 0.1684, 0.6072], ["Ga", 0.5089, 0.5025, 0.6069], ["Ga", 0.6698, 0.8286, 0.6083], ["Ga", 0.5022, 0.9968, 0.6087], ["Ga", 0.6716, 0.3338, 0.5985], ["Ga", 0.8374, 0.6675, 0.6056], ["Ga", 0.8382, 0.1596, 0.6088], ["N", 0.1707, 0.6647, 0.595], ["N", 0.3399, 0.0004, 0.5937], ["N", 0.1711, 0.1626, 0.594], ["N", 0.3366, 0.4945, 0.5948], ["N", 0.5009, 0.828, 0.5956], ["N", 0.5056, 0.3357, 0.5923], ["N", 0.671, 0.6673, 0.5927], ["N", 0.8335, 0.9952, 0.5933], ["N", 0.6726, 0.1652, 0.5948], ["N", 0.8383, 0.5004, 0.5925], ["N", 0.0062, 0.8305, 0.5929], ["N", 0.0018, 0.3294, 0.5952], ["Ga", 0.1681, 0.667, 0.5523], ["Ga", 0.3338, 0.9997, 0.5516], ["Ga", 0.1672, 0.1667, 0.5516], ["Ga", 0.3332, 0.4997, 0.5522], ["Ga", 0.4995, 0.8315, 0.5526], ["Ga", 0.4984, 0.3337, 0.55], ["Ga", 0.6669, 0.6672, 0.5509], ["Ga", 0.8328, 0.9989, 0.5512], ["Ga", 0.6672, 0.1637, 0.5508], ["Ga", 0.8363, 0.5023, 0.55], ["Ga", 0.0016, 0.8334, 0.551], ["Ga", 0.0005, 0.3327, 0.5522], ["N", 0.0, 0.5, 0.5377], ["N", 0.1667, 0.8333, 0.5377], ["N", 0.0, 0.0, 0.5377], ["N", 0.1667, 0.3333, 0.5377], ["N", 0.3333, 0.6667, 0.5377], ["N", 0.3333, 0.1667, 0.5377], ["N", 0.5, 0.5, 0.5377], ["N", 0.6667, 0.8333, 0.5377], ["N", 0.5, 0.0, 0.5377], ["N", 0.6667, 0.3333, 0.5377], ["N", 0.8333, 0.6667, 0.5377], ["N", 0.8333, 0.1667, 0.5377], ["Ga", 0.0, 0.5, 0.4953], ["Ga", 0.1667, 0.8333, 0.4953], ["Ga", 0.0, 0.0, 0.4953], ["Ga", 0.1667, 0.3333, 0.4953], ["Ga", 0.3333, 0.6667, 0.4953], ["Ga", 0.3333, 0.1667, 0.4953], ["Ga", 0.5, 0.5, 0.4953], ["Ga", 0.6667, 0.8333, 0.4953], ["Ga", 0.5, 0.0, 0.4953], ["Ga", 0.6667, 0.3333, 0.4953], ["Ga", 0.8333, 0.6667, 0.4953], ["Ga", 0.8333, 0.1667, 0.4953], ["N", 0.1667, 0.6667, 0.4814], ["N", 0.3333, 1.0, 0.4814], ["N", 0.1667, 0.1667, 0.4814], ["N", 0.3333, 0.5, 0.4814], ["N", 0.5, 0.8333, 0.4814], ["N", 0.5, 0.3333, 0.4814], ["N", 0.6667, 0.6667, 0.4814], ["N", 0.8333, 1.0, 0.4814], ["N", 0.6667, 0.1667, 0.4814], ["N", 0.8333, 0.5, 0.4814], ["N", 0.0, 0.8333, 0.4814], ["N", 1.0, 0.3333, 0.4814], ["Ga", 0.1667, 0.6667, 0.439], ["Ga", 0.3333, 1.0, 0.439], ["Ga", 0.1667, 0.1667, 0.439], ["Ga", 0.3333, 0.5, 0.439], ["Ga", 0.5, 0.8333, 0.439], ["Ga", 0.5, 0.3333, 0.439], ["Ga", 0.6667, 0.6667, 0.439], ["Ga", 0.8333, 1.0, 0.439], ["Ga", 0.6667, 0.1667, 0.439], ["Ga", 0.8333, 0.5, 0.439], ["Ga", 0.0, 0.8333, 0.439], ["Ga", 1.0, 0.3333, 0.439], ["N", 0.0, 0.5, 0.4252], ["N", 0.1667, 0.8333, 0.4252], ["N", 0.0, 0.0, 0.4252], ["N", 0.1667, 0.3333, 0.4252], ["N", 0.3333, 0.6667, 0.4252], ["N", 0.3333, 0.1667, 0.4252], ["N", 0.5, 0.5, 0.4252], ["N", 0.6667, 0.8333, 0.4252], ["N", 0.5, 0.0, 0.4252], ["N", 0.6667, 0.3333, 0.4252], ["N", 0.8333, 0.6667, 0.4252], ["N", 0.8333, 0.1667, 0.4252], ["Ga", 0.0, 0.5, 0.3828], ["Ga", 0.1667, 0.8333, 0.3828], ["Ga", 0.0, 0.0, 0.3828], ["Ga", 0.1667, 0.3333, 0.3828], ["Ga", 0.3333, 0.6667, 0.3828], ["Ga", 0.3333, 0.1667, 0.3828], ["Ga", 0.5, 0.5, 0.3828], ["Ga", 0.6667, 0.8333, 0.3828], ["Ga", 0.5, 0.0, 0.3828], ["Ga", 0.6667, 0.3333, 0.3828], ["Ga", 0.8333, 0.6667, 0.3828], ["Ga", 0.8333, 0.1667, 0.3828], ["N", 0.1667, 0.6667, 0.3689], ["N", 0.3333, 1.0, 0.3689], ["N", 0.1667, 0.1667, 0.3689], ["N", 0.3333, 0.5, 0.3689], ["N", 0.5, 0.8333, 0.3689], ["N", 0.5, 0.3333, 0.3689], ["N", 0.6667, 0.6667, 0.3689], ["N", 0.8333, 1.0, 0.3689], ["N", 0.6667, 0.1667, 0.3689], ["N", 0.8333, 0.5, 0.3689], ["N", 0.0, 0.8333, 0.3689], ["N", 1.0, 0.3333, 0.3689], ["H", 0.3333, 1.0, 0.3468], ["H", 0.1667, 0.1667, 0.3468], ["H", 0.3333, 0.5, 0.3468], ["H", 0.5, 0.8333, 0.3468], ["H", 0.6667, 0.6667, 0.3468], ["H", 0.6667, 0.1667, 0.3468], ["H", 0.8333, 0.5, 0.3468], ["H", 0.0, 0.8333, 0.3468], ["H", 1.0, 0.3333, 0.3468], ["Ga", 0.0032, 0.4968, 0.0014], ["Ga", 0.1652, 0.8316, 0.0005], ["Ga", 0.9987, 0.002, 0.0015], ["Ga", 0.1655, 0.3327, 0.0018], ["Ga", 0.3324, 0.6671, 0.003], ["Ga", 0.3308, 0.1682, 0.9996], ["Ga", 0.5002, 0.5002, 0.0002], ["Ga", 0.6615, 0.8301, 0.0001], ["Ga", 0.5001, 0.001, 0.0018], ["Ga", 0.6699, 0.3321, 0.9977], ["Ga", 0.8325, 0.6731, 0.9978], ["Ga", 0.8331, 0.1654, 0.002], ["N", 0.1653, 0.6663, 0.015], ["N", 0.3313, 0.0016, 0.0133], ["N", 0.1666, 0.1672, 0.0149], ["N", 0.3332, 0.4994, 0.0143], ["N", 0.4995, 0.8347, 0.0151], ["N", 0.5025, 0.3329, 0.0121], ["N", 0.6656, 0.666, 0.0139], ["N", 0.8286, 0.9957, 0.014], ["N", 0.6658, 0.1676, 0.0142], ["N", 0.8346, 0.5026, 0.0115], ["N", 0.0009, 0.8353, 0.0135], ["N", 0.9993, 0.3306, 0.0154], ["Ga", 0.1663, 0.6668, 0.057], ["Ga", 0.3327, 0.0003, 0.0562], ["Ga", 0.1669, 0.1667, 0.0568], ["Ga", 0.3337, 0.4997, 0.0567], ["Ga", 0.5007, 0.8338, 0.057], ["Ga", 0.5008, 0.3332, 0.0555], ["Ga", 0.6671, 0.6667, 0.0561], ["Ga", 0.8324, 0.999, 0.0565], ["Ga", 0.6665, 0.1674, 0.0565], ["Ga", 0.8331, 0.5005, 0.0552], ["Ga", 0.9999, 0.8331, 0.0561], ["Ga", 0.0001, 0.3331, 0.0572], ["N", 0.0, 0.5, 0.0701], ["N", 0.1667, 0.8333, 0.0701], ["N", 0.0, 0.0, 0.0701], ["N", 0.1667, 0.3333, 0.0701], ["N", 0.3333, 0.6667, 0.0701], ["N", 0.3333, 0.1667, 0.0701], ["N", 0.5, 0.5, 0.0701], ["N", 0.6667, 0.8333, 0.0701], ["N", 0.5, 0.0, 0.0701], ["N", 0.6667, 0.3333, 0.0701], ["N", 0.8333, 0.6667, 0.0701], ["N", 0.8333, 0.1667, 0.0701], ["Ga", 0.0, 0.5, 0.1125], ["Ga", 0.1667, 0.8333, 0.1125], ["Ga", 0.0, 0.0, 0.1125], ["Ga", 0.1667, 0.3333, 0.1125], ["Ga", 0.3333, 0.6667, 0.1125], ["Ga", 0.3333, 0.1667, 0.1125], ["Ga", 0.5, 0.5, 0.1125], ["Ga", 0.6667, 0.8333, 0.1125], ["Ga", 0.5, 0.0, 0.1125], ["Ga", 0.6667, 0.3333, 0.1125], ["Ga", 0.8333, 0.6667, 0.1125], ["Ga", 0.8333, 0.1667, 0.1125], ["N", 0.1667, 0.6667, 0.1264], ["N", 0.3333, 1.0, 0.1264], ["N", 0.1667, 0.1667, 0.1264], ["N", 0.3333, 0.5, 0.1264], ["N", 0.5, 0.8333, 0.1264], ["N", 0.5, 0.3333, 0.1264], ["N", 0.6667, 0.6667, 0.1264], ["N", 0.8333, 1.0, 0.1264], ["N", 0.6667, 0.1667, 0.1264], ["N", 0.8333, 0.5, 0.1264], ["N", 0.0, 0.8333, 0.1264], ["N", 1.0, 0.3333, 0.1264], ["Ga", 0.1667, 0.6667, 0.1688], ["Ga", 0.3333, 1.0, 0.1688], ["Ga", 0.1667, 0.1667, 0.1688], ["Ga", 0.3333, 0.5, 0.1688], ["Ga", 0.5, 0.8333, 0.1688], ["Ga", 0.5, 0.3333, 0.1688], ["Ga", 0.6667, 0.6667, 0.1688], ["Ga", 0.8333, 1.0, 0.1688], ["Ga", 0.6667, 0.1667, 0.1688], ["Ga", 0.8333, 0.5, 0.1688], ["Ga", 0.0, 0.8333, 0.1688], ["Ga", 1.0, 0.3333, 0.1688], ["N", 0.0, 0.5, 0.1827], ["N", 0.1667, 0.8333, 0.1827], ["N", 0.0, 0.0, 0.1827], ["N", 0.1667, 0.3333, 0.1827], ["N", 0.3333, 0.6667, 0.1827], ["N", 0.3333, 0.1667, 0.1827], ["N", 0.5, 0.5, 0.1827], ["N", 0.6667, 0.8333, 0.1827], ["N", 0.5, 0.0, 0.1827], ["N", 0.6667, 0.3333, 0.1827], ["N", 0.8333, 0.6667, 0.1827], ["N", 0.8333, 0.1667, 0.1827], ["Ga", 0.0, 0.5, 0.2251], ["Ga", 0.1667, 0.8333, 0.2251], ["Ga", 0.0, 0.0, 0.2251], ["Ga", 0.1667, 0.3333, 0.2251], ["Ga", 0.3333, 0.6667, 0.2251], ["Ga", 0.3333, 0.1667, 0.2251], ["Ga", 0.5, 0.5, 0.2251], ["Ga", 0.6667, 0.8333, 0.2251], ["Ga", 0.5, 0.0, 0.2251], ["Ga", 0.6667, 0.3333, 0.2251], ["Ga", 0.8333, 0.6667, 0.2251], ["Ga", 0.8333, 0.1667, 0.2251], ["N", 0.1667, 0.6667, 0.2389], ["N", 0.3333, 1.0, 0.2389], ["N", 0.1667, 0.1667, 0.2389], ["N", 0.3333, 0.5, 0.2389], ["N", 0.5, 0.8333, 0.2389], ["N", 0.5, 0.3333, 0.2389], ["N", 0.6667, 0.6667, 0.2389], ["N", 0.8333, 1.0, 0.2389], ["N", 0.6667, 0.1667, 0.2389], ["N", 0.8333, 0.5, 0.2389], ["N", 0.0, 0.8333, 0.2389], ["N", 1.0, 0.3333, 0.2389], ["H", 0.3333, 1.0, 0.261], ["H", 0.1667, 0.1667, 0.261], ["H", 0.3333, 0.5, 0.261], ["H", 0.5, 0.8333, 0.261], ["H", 0.6667, 0.6667, 0.261], ["H", 0.6667, 0.1667, 0.261], ["H", 0.8333, 0.5, 0.261], ["H", 0.0, 0.8333, 0.261], ["H", 1.0, 0.3333, 0.261], ["O", 0.7028, 0.7232, 0.8088], ["Ta", 0.3216, 0.3232, 0.7929], ["Ta", 0.7542, 0.225, 0.9312], ["Ta", 0.1504, 0.1571, 0.9369], ["Nd", 0.9958, 0.3433, 0.6785], ["Nd", 0.5767, 0.9914, 0.8728], ["O", 0.3326, 0.9532, 0.9101], ["Nd", 0.0727, 0.2204, 0.7456], ["O", 0.4964, 0.5119, 0.9599], ["O", 0.1509, 0.449, 0.8554], ["O", 0.7061, 0.9436, 0.7], ["Nd", 0.2176, 0.5787, 0.7423], ["Ta", 0.482, 0.6524, 0.9368], ["O", 0.9181, 0.3667, 0.9132], ["O", 0.6164, 0.6767, 0.9091], ["O", 0.3324, 0.6363, 0.6505], ["O", 0.0492, 0.9813, 0.9134], ["O", 0.451, 0.794, 0.9136], ["O", 0.2231, 0.1535, 0.7638], ["O", 0.2822, 0.173, 0.9033], ["Nd", 0.3539, 0.4022, 0.6786], ["O", 0.8398, 0.1238, 0.6493], ["O", 0.4548, 0.4249, 0.8785], ["O", 0.1857, 0.4015, 0.7088], ["O", 0.191, 0.6098, 0.79], ["O", 0.3191, 0.443, 0.7612], ["O", 0.1628, 0.3077, 0.6486], ["O", 0.0848, 0.2549, 0.9112], ["O", 0.9418, 0.5179, 0.8527], ["O", 0.3805, 0.1969, 0.646], ["Nd", 0.4812, 0.824, 0.6774], ["O", 0.6755, 0.4499, 0.8411], ["O", 0.1831, 0.8538, 0.6481], ["Nd", 0.8081, 0.9, 0.9228], ["O", 0.1757, 0.8103, 0.9602], ["O", 0.9823, 0.9725, 0.6452], ["Nd", 0.5646, 0.6363, 0.8545], ["O", 0.7566, 0.5057, 0.8998], ["O", 0.113, 0.0211, 0.8527], ["O", 0.312, 0.5013, 0.9191], ["O", 0.8436, 0.7075, 0.9589], ["O", 0.0257, 0.9043, 0.7972], ["O", 0.3333, 0.1896, 0.8201], ["Nd", 0.5782, 0.1993, 0.6787], ["O", 0.6426, 0.0011, 0.8003], ["Ta", 0.8471, 0.9797, 0.6725], ["Ta", 0.1984, 0.9703, 0.8184], ["O", 0.7295, 0.9024, 0.8622], ["O", 0.1611, 0.6161, 0.9161], ["Ta", 0.6926, 0.6327, 0.6752], ["O", 0.5113, 0.379, 0.7783], ["O", 0.3888, 0.4686, 0.8207], ["O", 0.0008, 0.0382, 0.962], ["O", 0.3214, 0.9793, 0.8552], ["O", 0.1197, 0.2557, 0.8043], ["O", 0.4765, 0.7634, 0.7555], ["Nd", 0.2334, 0.3003, 0.8621], ["O", 0.4802, 0.0017, 0.7087], ["O", 0.6328, 0.8079, 0.96], ["Nd", 0.5725, 0.6066, 0.76], ["O", 0.3444, 0.9879, 0.7918], ["Ta", 0.1182, 0.434, 0.9312], ["Nd", 0.8181, 0.4212, 0.7415], ["O", 0.0334, 0.4855, 0.9622], ["Nd", 0.3651, 0.0828, 0.7419], ["Nd", 0.8769, 0.6427, 0.811], ["Ta", 0.765, 0.3973, 0.8679], ["Nd", 0.5891, 0.2373, 0.8059], ["Nd", 0.826, 0.9659, 0.8151], ["O", 0.8279, 0.1762, 0.9626], ["O", 0.8306, 0.659, 0.6449], ["Nd", 0.023, 0.4057, 0.8107], ["O", 0.8242, 0.428, 0.7934], ["O", 0.7811, 0.2496, 0.7057], ["Nd", 0.0124, 0.6828, 0.6769], ["O", 0.0301, 0.5503, 0.712], ["O", 0.4338, 0.7629, 0.8486], ["O", 0.7198, 0.055, 0.9133], ["O", 0.6316, 0.2342, 0.8997], ["O", 0.5481, 0.5153, 0.6466], ["O", 0.7228, 0.2251, 0.8477], ["O", 0.4844, 0.9876, 0.9613], ["Nd", 0.4044, 0.8102, 0.8013], ["O", 0.3084, 0.1834, 0.9594], ["O", 0.8178, 0.647, 0.7582], ["Ta", 0.1938, 0.9745, 0.8862], ["Nd", 0.198, 0.668, 0.8663], ["O", 0.8498, 0.8023, 0.6927], ["Nd", 0.9595, 0.8708, 0.7433], ["Ta", 0.3444, 0.8441, 0.9402], ["O", 0.7245, 0.5033, 0.6943], ["Nd", 0.9536, 0.6307, 0.9304], ["O", 0.5459, 0.6204, 0.7008], ["O", 0.9989, 0.3687, 0.7587], ["O", 0.3903, 0.2227, 0.7027], ["O", 0.1491, 0.9062, 0.7155], ["O", 0.5247, 0.0102, 0.648], ["O", 0.6826, 0.818, 0.6494], ["Nd", 0.1883, 0.0454, 0.6729], ["O", 0.1343, 0.7784, 0.8253], ["O", 0.9788, 0.4943, 0.6473], ["O", 0.8636, 0.0044, 0.7607], ["O", 0.6791, 0.3188, 0.9567], ["Nd", 0.6651, 0.0239, 0.7447], ["O", 0.001, 0.0924, 0.6979], ["O", 0.3442, 0.6822, 0.9627], ["Nd", 0.519, 0.3641, 0.9203], ["O", 0.0718, 0.7823, 0.8886], ["O", 0.6118, 0.1973, 0.7576], ["O", 0.1606, 0.327, 0.9614]]}, "structure_after_r2scan": {"lattice_angstrom": [[9.567, 5.524, 0.0], [-9.567, 5.524, 0.0], [0.0, 0.0, 46.161]], "sites_fractional": [["Ga", 0.002, 0.5013, 0.609], ["Ga", 0.1706, 0.8353, 0.6094], ["Ga", 0.9987, 0.995, 0.6064], ["Ga", 0.1676, 0.3285, 0.6104], ["Ga", 0.3315, 0.6599, 0.6115], ["Ga", 0.3404, 0.168, 0.6081], ["Ga", 0.5044, 0.5024, 0.608], ["Ga", 0.6671, 0.8297, 0.6091], ["Ga", 0.501, 0.9988, 0.6094], ["Ga", 0.6703, 0.3347, 0.5994], ["Ga", 0.8336, 0.6672, 0.6065], ["Ga", 0.8372, 0.1614, 0.6096], ["N", 0.1694, 0.667, 0.5952], ["N", 0.3374, 0.0001, 0.5941], ["N", 0.1689, 0.1635, 0.5945], ["N", 0.3339, 0.4956, 0.5951], ["N", 0.5, 0.8305, 0.5957], ["N", 0.5037, 0.3364, 0.593], ["N", 0.6675, 0.6673, 0.5932], ["N", 0.8316, 0.9965, 0.5938], ["N", 0.6717, 0.1662, 0.5948], ["N", 0.837, 0.5016, 0.5929], ["N", 0.0025, 0.8306, 0.5934], ["N", 0.0006, 0.3314, 0.5956], ["Ga", 0.168, 0.6675, 0.5527], ["Ga", 0.3335, 0.9994, 0.5521], ["Ga", 0.1669, 0.1669, 0.5522], ["Ga", 0.3327, 0.4997, 0.5527], ["Ga", 0.4994, 0.8319, 0.5529], ["Ga", 0.4982, 0.334, 0.5506], ["Ga", 0.6665, 0.6672, 0.5515], ["Ga", 0.8326, 0.999, 0.5517], ["Ga", 0.6673, 0.1639, 0.5513], ["Ga", 0.8362, 0.5025, 0.5505], ["Ga", 0.0012, 0.8334, 0.5516], ["Ga", 0.0005, 0.3331, 0.5527], ["N", 0.0, 0.5, 0.5377], ["N", 0.1667, 0.8333, 0.5377], ["N", 0.0, 0.0, 0.5377], ["N", 0.1667, 0.3333, 0.5377], ["N", 0.3333, 0.6667, 0.5377], ["N", 0.3333, 0.1667, 0.5377], ["N", 0.5, 0.5, 0.5377], ["N", 0.6667, 0.8333, 0.5377], ["N", 0.5, 0.0, 0.5377], ["N", 0.6667, 0.3333, 0.5377], ["N", 0.8333, 0.6667, 0.5377], ["N", 0.8333, 0.1667, 0.5377], ["Ga", 0.0, 0.5, 0.4953], ["Ga", 0.1667, 0.8333, 0.4953], ["Ga", 0.0, 0.0, 0.4953], ["Ga", 0.1667, 0.3333, 0.4953], ["Ga", 0.3333, 0.6667, 0.4953], ["Ga", 0.3333, 0.1667, 0.4953], ["Ga", 0.5, 0.5, 0.4953], ["Ga", 0.6667, 0.8333, 0.4953], ["Ga", 0.5, 0.0, 0.4953], ["Ga", 0.6667, 0.3333, 0.4953], ["Ga", 0.8333, 0.6667, 0.4953], ["Ga", 0.8333, 0.1667, 0.4953], ["N", 0.1667, 0.6667, 0.4814], ["N", 0.3333, 1.0, 0.4814], ["N", 0.1667, 0.1667, 0.4814], ["N", 0.3333, 0.5, 0.4814], ["N", 0.5, 0.8333, 0.4814], ["N", 0.5, 0.3333, 0.4814], ["N", 0.6667, 0.6667, 0.4814], ["N", 0.8333, 1.0, 0.4814], ["N", 0.6667, 0.1667, 0.4814], ["N", 0.8333, 0.5, 0.4814], ["N", 0.0, 0.8333, 0.4814], ["N", 1.0, 0.3333, 0.4814], ["Ga", 0.1667, 0.6667, 0.439], ["Ga", 0.3333, 1.0, 0.439], ["Ga", 0.1667, 0.1667, 0.439], ["Ga", 0.3333, 0.5, 0.439], ["Ga", 0.5, 0.8333, 0.439], ["Ga", 0.5, 0.3333, 0.439], ["Ga", 0.6667, 0.6667, 0.439], ["Ga", 0.8333, 1.0, 0.439], ["Ga", 0.6667, 0.1667, 0.439], ["Ga", 0.8333, 0.5, 0.439], ["Ga", 0.0, 0.8333, 0.439], ["Ga", 1.0, 0.3333, 0.439], ["N", 0.0, 0.5, 0.4252], ["N", 0.1667, 0.8333, 0.4252], ["N", 0.0, 0.0, 0.4252], ["N", 0.1667, 0.3333, 0.4252], ["N", 0.3333, 0.6667, 0.4252], ["N", 0.3333, 0.1667, 0.4252], ["N", 0.5, 0.5, 0.4252], ["N", 0.6667, 0.8333, 0.4252], ["N", 0.5, 0.0, 0.4252], ["N", 0.6667, 0.3333, 0.4252], ["N", 0.8333, 0.6667, 0.4252], ["N", 0.8333, 0.1667, 0.4252], ["Ga", 0.0, 0.5, 0.3828], ["Ga", 0.1667, 0.8333, 0.3828], ["Ga", 0.0, 0.0, 0.3828], ["Ga", 0.1667, 0.3333, 0.3828], ["Ga", 0.3333, 0.6667, 0.3828], ["Ga", 0.3333, 0.1667, 0.3828], ["Ga", 0.5, 0.5, 0.3828], ["Ga", 0.6667, 0.8333, 0.3828], ["Ga", 0.5, 0.0, 0.3828], ["Ga", 0.6667, 0.3333, 0.3828], ["Ga", 0.8333, 0.6667, 0.3828], ["Ga", 0.8333, 0.1667, 0.3828], ["N", 0.1667, 0.6667, 0.3689], ["N", 0.3333, 1.0, 0.3689], ["N", 0.1667, 0.1667, 0.3689], ["N", 0.3333, 0.5, 0.3689], ["N", 0.5, 0.8333, 0.3689], ["N", 0.5, 0.3333, 0.3689], ["N", 0.6667, 0.6667, 0.3689], ["N", 0.8333, 1.0, 0.3689], ["N", 0.6667, 0.1667, 0.3689], ["N", 0.8333, 0.5, 0.3689], ["N", 0.0, 0.8333, 0.3689], ["N", 1.0, 0.3333, 0.3689], ["H", 0.3333, 1.0, 0.3468], ["H", 0.1667, 0.1667, 0.3468], ["H", 0.3333, 0.5, 0.3468], ["H", 0.5, 0.8333, 0.3468], ["H", 0.6667, 0.6667, 0.3468], ["H", 0.6667, 0.1667, 0.3468], ["H", 0.8333, 0.5, 0.3468], ["H", 0.0, 0.8333, 0.3468], ["H", 1.0, 0.3333, 0.3468], ["Ga", 0.0024, 0.4997, 0.0006], ["Ga", 0.1628, 0.8327, 0.9996], ["Ga", 0.9973, 0.0038, 0.0009], ["Ga", 0.1641, 0.3351, 0.001], ["Ga", 0.3317, 0.6695, 0.0018], ["Ga", 0.3291, 0.1705, 0.9987], ["Ga", 0.5, 0.5029, 0.9986], ["Ga", 0.6609, 0.8317, 1.0], ["Ga", 0.4964, 0.0012, 0.0004], ["Ga", 0.6685, 0.3338, 0.9973], ["Ga", 0.8319, 0.6734, 0.9976], ["Ga", 0.83, 0.1663, 0.0003], ["N", 0.1652, 0.6684, 0.0147], ["N", 0.3291, 0.0034, 0.0129], ["N", 0.1653, 0.1697, 0.0144], ["N", 0.333, 0.5015, 0.0136], ["N", 0.4984, 0.8365, 0.0147], ["N", 0.501, 0.3352, 0.0117], ["N", 0.6645, 0.6671, 0.0137], ["N", 0.8279, 0.9985, 0.0137], ["N", 0.6631, 0.1677, 0.0136], ["N", 0.8337, 0.5029, 0.0118], ["N", 0.9998, 0.8377, 0.0134], ["N", 0.9969, 0.3315, 0.0146], ["Ga", 0.1664, 0.667, 0.0566], ["Ga", 0.3324, 0.0006, 0.0556], ["Ga", 0.1668, 0.167, 0.0564], ["Ga", 0.3338, 0.5001, 0.0561], ["Ga", 0.5004, 0.8342, 0.0565], ["Ga", 0.5005, 0.3337, 0.055], ["Ga", 0.6667, 0.6666, 0.0558], ["Ga", 0.8323, 0.9996, 0.0561], ["Ga", 0.6661, 0.1672, 0.0559], ["Ga", 0.833, 0.5005, 0.055], ["Ga", 0.9999, 0.8335, 0.0558], ["Ga", 0.9996, 0.333, 0.0565], ["N", 0.0, 0.5, 0.0701], ["N", 0.1667, 0.8333, 0.0701], ["N", 0.0, 0.0, 0.0701], ["N", 0.1667, 0.3333, 0.0701], ["N", 0.3333, 0.6667, 0.0701], ["N", 0.3333, 0.1667, 0.0701], ["N", 0.5, 0.5, 0.0701], ["N", 0.6667, 0.8333, 0.0701], ["N", 0.5, 0.0, 0.0701], ["N", 0.6667, 0.3333, 0.0701], ["N", 0.8333, 0.6667, 0.0701], ["N", 0.8333, 0.1667, 0.0701], ["Ga", 0.0, 0.5, 0.1125], ["Ga", 0.1667, 0.8333, 0.1125], ["Ga", 0.0, 0.0, 0.1125], ["Ga", 0.1667, 0.3333, 0.1125], ["Ga", 0.3333, 0.6667, 0.1125], ["Ga", 0.3333, 0.1667, 0.1125], ["Ga", 0.5, 0.5, 0.1125], ["Ga", 0.6667, 0.8333, 0.1125], ["Ga", 0.5, 0.0, 0.1125], ["Ga", 0.6667, 0.3333, 0.1125], ["Ga", 0.8333, 0.6667, 0.1125], ["Ga", 0.8333, 0.1667, 0.1125], ["N", 0.1667, 0.6667, 0.1264], ["N", 0.3333, 1.0, 0.1264], ["N", 0.1667, 0.1667, 0.1264], ["N", 0.3333, 0.5, 0.1264], ["N", 0.5, 0.8333, 0.1264], ["N", 0.5, 0.3333, 0.1264], ["N", 0.6667, 0.6667, 0.1264], ["N", 0.8333, 1.0, 0.1264], ["N", 0.6667, 0.1667, 0.1264], ["N", 0.8333, 0.5, 0.1264], ["N", 0.0, 0.8333, 0.1264], ["N", 1.0, 0.3333, 0.1264], ["Ga", 0.1667, 0.6667, 0.1688], ["Ga", 0.3333, 1.0, 0.1688], ["Ga", 0.1667, 0.1667, 0.1688], ["Ga", 0.3333, 0.5, 0.1688], ["Ga", 0.5, 0.8333, 0.1688], ["Ga", 0.5, 0.3333, 0.1688], ["Ga", 0.6667, 0.6667, 0.1688], ["Ga", 0.8333, 1.0, 0.1688], ["Ga", 0.6667, 0.1667, 0.1688], ["Ga", 0.8333, 0.5, 0.1688], ["Ga", 0.0, 0.8333, 0.1688], ["Ga", 1.0, 0.3333, 0.1688], ["N", 0.0, 0.5, 0.1827], ["N", 0.1667, 0.8333, 0.1827], ["N", 0.0, 0.0, 0.1827], ["N", 0.1667, 0.3333, 0.1827], ["N", 0.3333, 0.6667, 0.1827], ["N", 0.3333, 0.1667, 0.1827], ["N", 0.5, 0.5, 0.1827], ["N", 0.6667, 0.8333, 0.1827], ["N", 0.5, 0.0, 0.1827], ["N", 0.6667, 0.3333, 0.1827], ["N", 0.8333, 0.6667, 0.1827], ["N", 0.8333, 0.1667, 0.1827], ["Ga", 0.0, 0.5, 0.2251], ["Ga", 0.1667, 0.8333, 0.2251], ["Ga", 0.0, 0.0, 0.2251], ["Ga", 0.1667, 0.3333, 0.2251], ["Ga", 0.3333, 0.6667, 0.2251], ["Ga", 0.3333, 0.1667, 0.2251], ["Ga", 0.5, 0.5, 0.2251], ["Ga", 0.6667, 0.8333, 0.2251], ["Ga", 0.5, 0.0, 0.2251], ["Ga", 0.6667, 0.3333, 0.2251], ["Ga", 0.8333, 0.6667, 0.2251], ["Ga", 0.8333, 0.1667, 0.2251], ["N", 0.1667, 0.6667, 0.2389], ["N", 0.3333, 1.0, 0.2389], ["N", 0.1667, 0.1667, 0.2389], ["N", 0.3333, 0.5, 0.2389], ["N", 0.5, 0.8333, 0.2389], ["N", 0.5, 0.3333, 0.2389], ["N", 0.6667, 0.6667, 0.2389], ["N", 0.8333, 1.0, 0.2389], ["N", 0.6667, 0.1667, 0.2389], ["N", 0.8333, 0.5, 0.2389], ["N", 0.0, 0.8333, 0.2389], ["N", 1.0, 0.3333, 0.2389], ["H", 0.3333, 1.0, 0.261], ["H", 0.1667, 0.1667, 0.261], ["H", 0.3333, 0.5, 0.261], ["H", 0.5, 0.8333, 0.261], ["H", 0.6667, 0.6667, 0.261], ["H", 0.6667, 0.1667, 0.261], ["H", 0.8333, 0.5, 0.261], ["H", 0.0, 0.8333, 0.261], ["H", 1.0, 0.3333, 0.261], ["O", 0.6726, 0.7237, 0.806], ["Ta", 0.3034, 0.3278, 0.7927], ["Ta", 0.7498, 0.2322, 0.9296], ["Ta", 0.1456, 0.1645, 0.936], ["Nd", 0.9843, 0.35, 0.6797], ["Nd", 0.5574, 0.9913, 0.8723], ["O", 0.3213, 0.9503, 0.9076], ["Nd", 0.0544, 0.2259, 0.7465], ["O", 0.4989, 0.5172, 0.9582], ["O", 0.138, 0.4547, 0.8554], ["O", 0.699, 0.95, 0.7005], ["Nd", 0.2004, 0.5791, 0.7435], ["Ta", 0.4858, 0.6616, 0.9352], ["O", 0.9174, 0.3777, 0.9137], ["O", 0.622, 0.6985, 0.9071], ["O", 0.3337, 0.6477, 0.6507], ["O", 0.0363, 0.9926, 0.9118], ["O", 0.4556, 0.8057, 0.9134], ["O", 0.2087, 0.162, 0.7626], ["O", 0.2754, 0.1754, 0.9028], ["Nd", 0.3411, 0.4045, 0.6815], ["O", 0.8413, 0.1326, 0.6502], ["O", 0.4481, 0.4348, 0.8795], ["O", 0.1692, 0.4022, 0.7096], ["O", 0.179, 0.6193, 0.7913], ["O", 0.3037, 0.4518, 0.7614], ["O", 0.159, 0.3123, 0.6499], ["O", 0.0862, 0.2679, 0.9102], ["O", 0.9198, 0.5081, 0.851], ["O", 0.3741, 0.1917, 0.6467], ["Nd", 0.4801, 0.8321, 0.6779], ["O", 0.6629, 0.4756, 0.8394], ["O", 0.1684, 0.8549, 0.649], ["Nd", 0.8023, 0.9199, 0.9235], ["O", 0.1656, 0.8084, 0.9596], ["O", 0.9761, 0.9754, 0.6459], ["Nd", 0.5446, 0.6448, 0.8532], ["O", 0.7443, 0.5047, 0.8996], ["O", 0.1008, 0.0301, 0.8524], ["O", 0.3126, 0.5131, 0.9186], ["O", 0.8428, 0.7012, 0.959], ["O", 0.9987, 0.9119, 0.796], ["O", 0.3146, 0.1899, 0.8184], ["Nd", 0.5577, 0.1937, 0.6813], ["O", 0.6247, 0.0107, 0.7971], ["Ta", 0.8405, 0.9836, 0.6735], ["Ta", 0.1705, 0.968, 0.8177], ["O", 0.7032, 0.9072, 0.8573], ["O", 0.1635, 0.6322, 0.9151], ["Ta", 0.6781, 0.629, 0.6762], ["O", 0.4959, 0.3912, 0.7787], ["O", 0.3673, 0.4661, 0.8224], ["O", 0.997, 0.0422, 0.9615], ["O", 0.2932, 0.9679, 0.853], ["O", 0.0986, 0.2611, 0.8025], ["O", 0.4566, 0.7689, 0.7549], ["Nd", 0.2286, 0.3103, 0.8621], ["O", 0.4586, 0.9957, 0.7089], ["O", 0.6347, 0.8134, 0.96], ["Nd", 0.5545, 0.6121, 0.7598], ["O", 0.3125, 0.9788, 0.7901], ["Ta", 0.1196, 0.446, 0.9302], ["Nd", 0.8059, 0.4246, 0.7409], ["O", 0.0317, 0.4946, 0.9614], ["Nd", 0.3407, 0.0796, 0.7416], ["Nd", 0.8482, 0.6434, 0.8078], ["Ta", 0.7401, 0.4041, 0.8654], ["Nd", 0.5714, 0.2484, 0.8029], ["Nd", 0.8013, 0.9646, 0.8117], ["O", 0.8154, 0.1686, 0.9609], ["O", 0.8159, 0.6528, 0.6456], ["Nd", 0.0128, 0.4164, 0.8101], ["O", 0.8035, 0.4278, 0.7922], ["O", 0.7701, 0.2533, 0.7053], ["Nd", 0.9976, 0.6874, 0.6777], ["O", 0.0178, 0.5553, 0.7119], ["O", 0.4077, 0.7655, 0.8477], ["O", 0.7223, 0.0682, 0.9095], ["O", 0.6192, 0.2364, 0.9006], ["O", 0.5306, 0.5138, 0.6479], ["O", 0.6717, 0.2239, 0.8465], ["O", 0.4681, 0.9837, 0.9605], ["Nd", 0.3907, 0.8203, 0.8003], ["O", 0.3049, 0.1916, 0.9588], ["O", 0.8, 0.6525, 0.7568], ["Ta", 0.1782, 0.9763, 0.8855], ["Nd", 0.1726, 0.6709, 0.8638], ["O", 0.8371, 0.8007, 0.693], ["Nd", 0.9412, 0.8778, 0.7423], ["Ta", 0.3306, 0.8405, 0.9382], ["O", 0.709, 0.4987, 0.6949], ["Nd", 0.9446, 0.6265, 0.9289], ["O", 0.5329, 0.6198, 0.702], ["O", 0.985, 0.3794, 0.7588], ["O", 0.3708, 0.2233, 0.7027], ["O", 0.1316, 0.9088, 0.7151], ["O", 0.5241, 0.0162, 0.6486], ["O", 0.6758, 0.8224, 0.65], ["Nd", 0.1777, 0.0477, 0.6734], ["O", 0.0894, 0.773, 0.8251], ["O", 0.9794, 0.5042, 0.6481], ["O", 0.8458, 0.0129, 0.7585], ["O", 0.676, 0.3229, 0.9566], ["Nd", 0.6441, 0.0273, 0.7444], ["O", 0.9931, 0.0901, 0.6996], ["O", 0.3424, 0.6847, 0.9617], ["Nd", 0.5089, 0.3608, 0.92], ["O", 0.054, 0.7842, 0.8894], ["O", 0.5867, 0.2022, 0.7544], ["O", 0.1567, 0.3333, 0.9605]]}, "definitions": "The barrier for holes is the channel's valence edge less the insulator's, and that for electrons is the insulator's conduction edge less the channel's. By our own rule, the glass's valence edge passes over one filled level for every 20 anions, which in oxides usually puts it 0.2 to 0.7 eV under the highest, and with nitrogen can put it further. Its conduction edge passes over up to as many empty levels that are spread over fewer than ten atoms.", "notes_on_the_results": {"known_limit": "Against 12 measured cases on GaN and SiC, ten of this method's conduction edges were within about 0.8 eV, as often high as low. MgO's was about 3 eV too low, and that of an oxide of Al and Ti 1.5 eV too high. So a change in the barrier for electrons between insulators was no better than predicting none. Where our DFT code holds a lanthanide's 4f shell in the core, it uses pslibrary's PAW files with an added f projector. That projector was set by agreement with VASP, so a repeat in VASP isn't wholly independent. "}, "run_times": ["r²SCAN and HSE06 on the channel's crystal in our DFT code (4 atoms): 11 s on 16 vCPUs (Intel Xeon).", "melt, quench and vibrations of the glass with PET-MAD, 6 runs (95 atoms): 1,737 to 1,846 s each on 4 vCPUs (AMD EPYC).", "r²SCAN relaxation of the glass in our DFT code, 6 runs (95 atoms): 216 to 646 s each on 16 vCPUs (AMD EPYC, Intel Xeon).", "levels of the glass in our DFT code, once with HSE06 and twice with dielectric-dependent PBE0, 6 runs (95 atoms): 263 to 421 s each on 16 vCPUs (AMD EPYC, Intel Xeon).", "melt and quench of the insulator on the channel with PET-MAD, 10 runs (278 atoms): 672 to 1,370 s each on 16 vCPUs (AMD EPYC, Intel Xeon).", "r²SCAN relaxation of the stack in our DFT code, 10 runs (368 atoms): 558 to 1,104 s each on 16 vCPUs (AMD EPYC, Intel Xeon)."]}